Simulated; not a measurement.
{"formula": "KAg3O2", "space_group": "Ibam", "property": "band gap", "method": {"name": "HSE06, without phonons or spin–orbit coupling, but for the values that name the coupling", "program": "dft", "known_error": "In our tests on 80 compounds of Cu or Ag, HSE06 missed the measured gap by 0.35 eV on average, and was usually too narrow."}, "structure": {"cell": {"a": 6.347, "b": 11.073, "c": 6.185}, "sites": [["K", "4a", 0, 0, 0.25], ["Ag", "4d", 0.5, 0, 0], ["Ag", "8e", 0.25, 0.25, 0.25], ["O", "8j", 0.2491, 0.1238, 0]], "relaxed_in": "r²SCAN", "starting_structure": "a calculated one from the Alexandria database"}, "values": {"band_gap_eV": 1.75, "gap_type": "direct", "valence_top_at": "Γ", "conduction_bottom_at": "Γ", "least_direct_gap_eV": 1.75, "band_gap_with_spin_orbit_eV": 1.74}, "ground_state": {"method": "r²SCAN", "program": "dft", "energy_above_hull_meV_per_atom": 16, "band_gap_eV": 0.93, "magnetic_order": "none"}, "notes_on_the_results": {"notes": ["The gap with spin–orbit coupling is HSE06's, less the 0.01 eV that the coupling takes from the gap in r²SCAN on this structure."]}, "run_times": {"this_property": ["HSE06 single point with band energies (12 atoms, 75 k-points, bands at 2 k-points): 59 s on 16 vCPUs (Intel Xeon).", "r²SCAN+SOC single point with band energies (12 atoms, 72 k-points, with a search for the band edges over many further k-points): 11 s on 16 vCPUs (Intel Xeon).", "Together these used 19 vCPU-minutes.", "Of these, the runs added for a study of the band edges with spin–orbit coupling (methods run: r²SCAN+SOC) used 2.9 vCPU-minutes.", "A calculation may also rest on runs that weren't added for it."]}}